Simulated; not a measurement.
{"formula": "Y6SeO12", "space_group": "R-3", "property": "point defect", "of": {"defect": "interstitial Li"}, "method": {"name": "r²SCAN supercell at one k-point, searched from several starting structures in PBEsol, corrected for its size, and set against HSE06's band edges", "program": "VASP 6.6.1, with our DFT code for the band edges and the permittivity, and pydefect 0.10.1 for the correction"}, "notes": ["Charges from +1 to −1 were calculated, in a supercell of 76 atoms whose images lie 9.7 Å apart. There, at one mean-value k-point, away from Γ, VASP relaxed seven defect structures with PBEsol, and then, with r²SCAN, the best at each charge that the defect held. A relaxation stops, often at its first step in the second functional, once it is predicted to gain under 4 meV more in the first or 8 meV in the second, and that gain is counted. One that runs out of steps may have up to 50 meV left. The size correction (after Kumagai and Oba) uses a static permittivity of 14.3 to 15.6 by axis.", "By these energies the crystal can't form from O₂ at 1000 K and 1 bar (−1.10 eV for O), so, of the growths that its competing phases allow, the one that needs the least of that gas is taken, whether or not it is the best. These energies put the crystal 8 meV per atom above its competing phases of other formulas, which is within the functional's error, so it is taken as level with them, which narrows the chemical potentials' range or fixes them. From its element at 0 K, whatever else that would form, it costs 3.33 eV less.", "Only its likeliest places were calculated, so a lower one may have been missed. Only the nearest neighbours are listed, so longer bonds may be left out. HSE06 often makes so wide a gap too narrow, by a few tenths of an eV or, in the widest, by over 2 eV, so levels may lie further from one edge or both than is given, and one just inside the true gap may be missed. The edges' error also passes into the formation energies of charged states, and of those with a shallow or localised carrier.", "The remaining notes are on the crystal's structure and ground state.", "The gap in r²SCAN is typically 20 to 30% too narrow, by our tests."], "caution": "Some of these results are doubtful; see the notes after them.", "values": {"host_band_gap_eV": 3.92, "stable_charges": [1], "further_charges_may_be_stable": true, "transition_levels": [], "formation_energy_with_fermi_level_at_valence_band_top_eV": {"+1": -0.59}, "formation_energy_with_fermi_level_in_mid_gap_eV": 1.37, "growth_for_these_energies": {"chemical_potentials_from_elements_at_0_K_eV": {"Li": -3.33}, "in_equilibrium_with": ["the phases into which the crystal would decompose, in its place", "solid Y₂O₃ from the Materials Project", "solid Y₂O₂(SeO₄) (structure by analogy)", "solid Li₂SeO₄ from the Materials Project", "solid Y₂(SeO₃)₃ (structure by analogy)"]}}, "structure": {"cell": {"a": 9.664, "c": 9.29}, "sites": [["Y", "18f", 0.045, 0.2554, 0.6456], ["Se", "3a", 0, 0, 0], ["O", "18f", 0.0337, 0.2266, 0.4033], ["O", "18f", 0.0436, 0.1772, 0.8925]], "relaxed_in": "r²SCAN", "starting_structure": "a guess, made by putting other elements into another crystal's structure, and relaxing or resizing it with learned potentials"}, "ground_state": {"method": "r²SCAN", "program": "our DFT code", "energy_above_hull_meV_per_atom": 8, "magnetic_order": "none"}, "notes_on_the_results": {"notes": ["Aligned by the mean electrostatic potential, HSE06's valence-band top lies 0.77 eV below r²SCAN's, and its conduction-band bottom 0.42 eV above r²SCAN's, whose gap is 2.72 eV with the supercell's settings. Unless it is said below, a deep level stays put while those edges move, so its depth changes by that edge's shift.", "At a charge of +1, it has 6 O at 2.14 to 2.16 Å. At a charge of −1, it has 3 O at 1.82 to 1.98 Å.", "At a charge of −1 the defect has more electrons than its kind usually holds. The extra electrons may be trapped on the host's atoms beside it, and no run shows whether they would be lower if trapped far away.", "These further numbers aren't settled. A state at a charge of 0 isn't counted, since a carrier might trap itself more deeply. If it is counted, then by r²SCAN's own states, at +1, 0 and −1, the metastable (+1/0) lies 1.05 eV below the conduction-band bottom. At a charge of 0 the search for a trapped electron found one that is bound by 1.33 eV, but only 20% of it lies on its leading atom. The distortion that traps the electron costs 1.24 eV, so that its light would peak at 1.34 eV.", "A charge more negative than 0 would be unusual for this defect, and isn't counted. Whether a charge more negative than +1 is stable isn't known, since that turns on an energy that this method can't give.", "These numbers aren't settled, and are only for information. With the Fermi level at the valence-band top, the formation energy came out at 4.55 eV at a charge of −1. Counted from the valence-band top, the runs put the level (+1/−1) at 2.57 eV.", "With the Fermi level less than 0.59 eV above the valence-band top its energy is below zero, so it would form until it had pushed the Fermi level back."], "on_the_method": {"known_error": "This sort of defect wasn't checked systematically, but donors' levels deeper than 0.1 eV were 0.4 eV from measured ones on average, and anion vacancies' 0.6 eV; formation energies were 0.5 eV off for Schottky and Frenkel pairs, nearly all in halides, and a like calculation of neutral oxygen vacancies was 0.8 eV off."}}, "run_times": {"this_property": ["Our DFT code, r²SCAN single point (19 atoms, 54 k-points): 7 s on 4 vCPUs (Intel Xeon).", "Our DFT code, HSE06 single point with band energies (19 atoms, 54 k-points, bands at 1 k-point): 68 s on 16 vCPUs (Intel Xeon).", "Our DFT code, r²SCAN single point with band energies (19 atoms, 100 k-points, bands at 4 k-points): 12 s on 4 vCPUs (Intel Xeon).", "Our DFT code, r²SCAN DFPT Γ-point phonons, permittivity and Born charges with their ground state (19 atoms, 81 k-points, further k-points of its own for the field's response): 54 s on 16 vCPUs (AMD EPYC).", "pydefect, finite-size charge corrections, 11 runs: 3 to 6 s each on 4 vCPUs (AMD EPYC), summing to 44 s.", "Its runs, timed or not, include those on the perfect crystal, and any on an element, but not those behind its hull of competing phases."]}}